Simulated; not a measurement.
{"formula": "PdSn4", "space_group": "Ccce", "property": "relaxed structure and formation energy", "method": {"name": "r²SCAN", "program": "dft", "known_error": "On alloys and other crystals with few anions or none in our tests, it missed measured formation enthalpies by 0.05 eV per atom and volumes by 1.5% on average."}, "notes": ["A learned potential took the relaxation's first steps, and DFT finished it. No distortion of lower symmetry was looked for, except any that an order of spins or orbitals brings, so the crystal may be unstable against one.", "The values with spin–orbit coupling rest on a further run, with no atom moved. All the others leave it out.", "The hull is built from a list of measured and predicted phases of these elements, in the same method. Most of those were relaxed by a learned potential and then loosely by DFT, which in a few left the potential's cell as it was.", "In our tests the cohesive energies of 22 transition metals missed by 0.4 eV per atom on average, and a compound carries its elements' errors in proportion.", "The states at the Fermi level are averaged over about 0.1 eV.", "Our list of phases has no other structure of this formula, so none was compared.", "r²SCAN puts grey tin, the reference for Sn, about 0.1 eV per atom too far below white tin, the metal (against the real difference in Mehl et al., arXiv:2010.07168). So a metal's formation energy can be about 0.1 eV too high for each Sn atom, as our fit to measured intermetallics also finds, with a wide scatter. That changes its energy above the hull only where elemental Sn is a competing phase."], "values": {"formation_energy_eV_per_atom": -0.148, "energy_above_hull_meV_per_atom": 55, "cohesive_energy_eV_per_atom": 3.58, "band_gap_eV": 0.0, "states_at_fermi_level_per_eV_per_atom": 0.32, "unenhanced_sommerfeld_coefficient_mJ_per_K2_per_mol_of_atoms": 0.75, "density_g_per_cm3": 8.0, "volume_Å3_per_atom": 24.14, "magnetic_order": "none", "formation_energy_with_spin_orbit_eV_per_atom": -0.142, "band_gap_with_spin_orbit_eV": 0.0, "states_at_fermi_level_with_spin_orbit_per_eV_per_atom": 0.31, "dimensions_of_bonding": 3, "is_polar": false, "nearest_neighbours_Å": {"Pd–Sn": 2.8}, "neighbours": {"Pd": "8 Sn (4 at 2.80 and 4 at 2.81 Å) [square antiprism]", "Sn": "2 Pd at 2.80 and 2.81 Å and 7 Sn at 3.05 to 3.40 Å"}, "lowest_mixture_of_other_formulas": [{"formula": "PdSn2", "space_group": "Fm-3m", "share_of_atoms": 0.6, "formation_energy_eV_per_atom": -0.338, "structure_is_by_analogy": true}, {"formula": "Sn", "share_of_atoms": 0.4}], "energy_above_that_mixture_meV_per_atom": 55}, "measured": ["Measured at an unlisted temperature: a = 6.442 Å, b = 11.445 Å and c = 6.389 Å (Solid State Sciences 6, 147, 2004; COD 1536196). The relaxed volume is 2.5% larger. In the measured cell, the relaxed fractional coordinates put every atom within 0.02 Å of its measured place.", "Measured on PdSn4 (Aea2): Sommerfeld coefficient 0.8 mJ/(K² mol of atoms) (from the low-temperature heat capacity, on a single crystal).", "Measured: formation enthalpy -135 kJ/mol, or -0.2798 eV/atom.", "Measured: formation enthalpy -135 kJ/mol.", "Measured: volume 23.55 Å³/atom (diffraction)."], "structure": {"origin_choice": 2, "cell": {"a": 6.478, "b": 11.571, "c": 6.442}, "sites": [["Pd", "4a", 0, 0.25, 0.25], ["Sn", "16i", 0.1711, 0.1243, 0.5808]], "relaxed_in": "r²SCAN", "before_relaxation": {"source": "a measured one from the Crystallography Open Database", "space_group": "Ccce", "origin_choice": 2, "cell": {"a": 6.442, "b": 11.445, "c": 6.389}, "sites": [["Pd", "4a", 0, 0.25, 0.25], ["Sn", "16i", 0.1688, 0.1233, 0.5801]]}}, "notes_on_the_results": {"notes": ["The formation energy is relative to fcc Pd (ferromagnetic in r²SCAN, unlike the real metal; the moments lower it by about 10 meV per atom) and grey Sn.", "The PdSn₂ in the mixture lies 7 meV per atom below a measured form, which is in space group I4_1/acd (COD 1536200).", "The relaxed crystal is itself among the listed phases, one from the Materials Project, and the Materials Project or the COD lists a sample in its space group.", "No moments survive from a start with parallel spins."]}, "run_times": {"relaxation_and_ground_state": ["r²SCAN single point, 3 runs (10 atoms): from 20 s (128 k-points, light settings) to 61 s (128 k-points, spin-polarised, light settings) on 4 vCPUs, summing to 2.1 min.", "r²SCAN single point (10 atoms, 448 k-points): 16 s on 16 vCPUs (AMD EPYC).", "r²SCAN relaxation (10 atoms, 180 k-points, 5 steps): 42 s on 16 vCPUs (AMD EPYC).", "r²SCAN single point with band energies (10 atoms, 200 k-points, bands at 166 k-points): 21 s on 16 vCPUs (Intel Xeon).", "r²SCAN single point with density of states (10 atoms, 90 k-points, 720-point k-mesh for the density of states): 12 s on 16 vCPUs (Intel Xeon).", "r²SCAN+SOC single point with density of states (10 atoms, 90 k-points, 720-point k-mesh for the density of states): 4.2 min on 16 vCPUs (AMD EPYC).", "Together these used 99 vCPU-minutes."]}}